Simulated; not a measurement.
{"property": "core-level binding energies and their shifts (XPS)", "surface": "bare α-Al₂O₃(0001)", "species": "Ta(NMe2)5 (pentakis(dimethylamido)tantalum), adsorbed whole. 2 of its N are each bonded to 1 Al of the surface.", "structure_from": "r²SCAN+rVV10 in our DFT code relaxed it, after a search with a learned potential. It's the lowest structure found in which the adsorbate stays whole, but the search also met a lower product of a reaction. In that functional it lies at -2.76 eV from the clean slab and the free adsorbate.", "series": ["Core levels after adsorption of compounds of Ta on bare α-Al₂O₃(0001), changing the ligands", "Core levels after adsorption of Ta(NMe2)5 on bare oxides, changing the oxide", "Core levels after adsorption of Ta(NMe2)5 on α-Al₂O₃(0001), changing how the surface is ended"], "slab": "The slab was cut from the bulk crystal, with 4 Al–O₃–Al layers, of which the lowest is held. Its back is bare and relaxed. Here its cell has 56 Al, 84 O, Ta, 10 C, 5 N and 30 H in all, on 1.37 nm², which makes 0.73 of the added species per nm².", "definition": "A binding energy is the energy that takes one electron out of that atom's core shell, with the other electrons relaxed and the nuclei held, as in the main line of an X-ray photoelectron spectrum (XPS). It counts from the clean face's vacuum level, with the substrate's own lines held where they are on the clean face, as spectra are aligned in practice. A measured spectrum counts from the sample's Fermi level, and so lies several eV lower, so it's the distances between the lines here, the substrate's included, that compare with one. A shift is this line less the other, so that a positive one is a higher binding energy. Its initial-state part is the change in the depth of the shell's Kohn–Sham level without a hole, and its final-state part is the rest, which is negative where the hole is better screened. Satellites, multiplets and vibrations are left out.", "method": "Plane-wave PAW DFT in VASP 6.6.1, in r²SCAN, HSE06 and PBEsol, all on that one structure, with a cutoff of 450 eV, real-space projectors, Gaussian smearing of 0.05 eV, the Γ point, and the Coulomb kernel cut off across the vacuum. The PAW files are Al_GW, O, Ta_pv, C, N_GW and H. Each energy is the difference of two self-consistent total energies, with and without the hole (ΔSCF). The hole is spherical and has no spin, and the rest of the core is frozen. The runs have no spin. The electron leaves the slab. Our own classical correction turns the thin slab, with a hole in every cell, into a thick solid with one hole. It treats the hole as a charge in a layered dielectric (after Komsa and Pasquarello, Phys. Rev. Lett. 110, 095505, 2013), whose permittivity is the slab's own answer to a field in r²SCAN. With a hole the bands' fillings are held, with few or no empty bands, so VASP's warnings of too few bands and of their order are expected. The energy is minimised until a step gains under 3 meV, or for at most 16 steps (twice, if those still gain over 30), in PBEsol from the ground state's orbitals, and then in each other functional from the last one's. That aims at the state which grows out of the ground state, though where the hole pulls an empty level down, electrons can drift into it. Charges are Bader's, from critic2, and count the hole's own. They're only a rough guide to a shift, since a hole makes its atom's basin swell, and the border between two atoms of one element moves easily. So a species' gain of Bader electrons overstates what the hole draws from the slab, most of all where its atom is bonded to the surface. A bond here is a distance within about 0.4 Å of the sum of two covalent radii.", "scale": "The calculation gives only differences, so each functional is made to match one measured line of each element, which no shift depends on: Ta 4f7/2 at 21.6 eV from the Fermi level in tantalum (as given by the X-Ray Data Booklet), with HSE06 made to match r²SCAN on TaCl5 gas instead; N 1s at 405.52 eV in NH3 gas (as given by Jana and Herbert, 2023); C 1s at 290.84 eV in CH4 gas (as given by Wang and Chong, 2025); Al 2p3/2 at 72.7 eV from the Fermi level in aluminium (as given by Preobrajenski et al., 2021), with HSE06 made to match r²SCAN on AlCl3 gas instead; O 1s at 539.9 eV in H2O gas (as given by Ozaki et al., 2016). ", "known_errors": "Our lab check was on OH, water and small molecules on oxides, half of them on TiO₂. r²SCAN missed 14 measured shifts between two lines of one element in one sample by 0.30 eV on average, or 11% of their mean size (HSE06 by 0.31 eV and PBEsol by 0.29 eV), and by 1.1 at most, and had the right sign in 14 of the 14 of 0.2 eV or more. It missed 4 distances between lines of unlike elements by 0.34 eV on average, or 0.16% (HSE06 by 0.26 eV and PBEsol by 0.53 eV), and by 0.5 at most. That met our own marks. It had no case like this one, with such a species on this sort of substrate, so these values' errors may be larger. A transition metal's own line in a compound is less sure: r²SCAN missed 6 measured shifts of Ti, Cr, Fe and Co between gases by 0.45 eV on average, or 18% (HSE06 by 0.30 eV). The scale of Ta and Al is set in a metallic crystal, and carries over to other materials less well. On such scales r²SCAN's binding energies of gases were off from measurements by -0.1 to +0.1 eV for Sn, -1.2 to -0.3 eV for Ti, -1.1 to -0.3 eV for Cr, +0.3 to +0.4 eV for Fe and +0.2 to +0.9 eV for Co (at most 0.3%), and no other element was tested. A distance between such a line and another element's has that error too, and shifts between like compounds should be surer. On the molecules by which we chose the PAW files, r²SCAN's shifts differed on average from those of all-electron PySCF, whose whole core relaxes, by 0.19 eV for Ta (6%; 3 molecules; 0.07 eV in the final-state part alone), 0.04 eV for N (1%; 8 molecules; 0.02 eV in the final-state part alone), 0.05 eV for C (1%; 10 molecules; 0.03 eV in the final-state part alone), 0.15 eV for Al (6%; 6 molecules; 0.09 eV in the final-state part alone) and 0.03 eV for O (2%; 8 molecules; 0.05 eV in the final-state part alone). In tests on a few insulators and semiconductors, a line moved by 0.03 eV on average and 0.16 at most with the holes twice as far apart, at the same coverage (21 holes, in PBEsol); by 0.03 eV on average and 0.10 at most with a thicker slab (9 holes, in PBEsol); by 0.01 eV on average and 0.08 at most with a finer k-mesh (15 holes, in PBEsol); by 0.03 eV on average and 0.13 at most with a cutoff of 600 eV and exact projectors (9 holes, in r²SCAN). Between our thin slabs of one compound, the distance of the substrate's own lines from each other varies by up to about 0.4 eV (0.7 in SrTiO₃). No shift of a surface species from a free molecule was checked against measurements, and such a one also has the error of the face's vacuum level. The lines are for this coverage, and include the field of the species in the other cells. In three PBEsol tests outside metals, a quarter of the coverage moved a line by 0.14 to 0.37 eV, or 14 to 27% of the species' change to the vacuum level. A line also depends on its structure: bonds 0.02 Å shorter moved one molecule's Hf 4f by 0.22 eV.", "doubts_on_the_structure": ["It counts as whole, but has 1 Ta–N bond stretched by over 18%, and so has gone part of the way to a reaction."], "substrate": {"about": "Its own lines are of a hole on one atom near the clean slab's middle, which is only 3 Å under its outermost atoms, moved by their initial-state shifts to the mean of that element's atoms there.", "binding_energy_eV": {"Al 2p3/2": {"r²SCAN": 78.69, "HSE06": 78.57, "PBEsol": 78.47}, "O 1s": {"r²SCAN": 535.34, "HSE06": 535.24, "PBEsol": 535.46}}, "electronic_permittivity_in_the_slab's_middle_in_r²SCAN": 3.2, "change_of_the_vacuum_level_from_the_clean_face's_in_r²SCAN_eV": -1.19}, "lines": [{"line": "Ta 4f7/2", "atom": "Ta1", "which_is": "Ta in Ta(NMe2)5, bonded to 5 N", "atoms_like_it_with_itself": 1, "bond_lengths_ang": {"N": [1.95, 1.95, 2.03, 2.22, 2.44]}, "height_over_the_clean_face's_outermost_heavy_atom_ang": 3.3, "binding_energy_eV": {"r²SCAN": 30.73, "HSE06": 30.75, "PBEsol": 30.25}, "shifts": [{"from": "free Ta(NMe2)5's Ta bonded to 5 N", "eV": {"r²SCAN": 1.35, "HSE06": 1.41, "PBEsol": 1.35}, "initial-state_part_in_r²SCAN_eV": 2.1, "final-state_part_in_r²SCAN_eV": -0.75}], "in_r²SCAN": {"bader_charge_without_and_with_the_hole_e": [2.48, 2.18], "species'_gain_of_bader_electrons_with_the_hole": 0.14, "correction_for_the_hole's_images_already_included_eV": 2.72}}, {"line": "N 1s", "atom": "N2", "which_is": "N in Ta(NMe2)5, bonded to 2 C and Ta, and to Al of the surface", "atoms_like_it_with_itself": 1, "bond_lengths_ang": {"C": [1.48, 1.49], "Ta": [2.44], "surface Al": [1.94]}, "height_over_the_clean_face's_outermost_heavy_atom_ang": 2.3, "binding_energy_eV": {"r²SCAN": 403.42, "HSE06": 403.51, "PBEsol": 403.59}, "shifts": [{"from": "free Ta(NMe2)5's N bonded to 2 C and Ta (the mean of 5 such atoms, at 402.88 eV in r²SCAN, which lie from 402.74 to 403.32)", "eV": {"HSE06": 0.57}, "initial-state_part_in_r²SCAN_eV": 1.18, "final-state_part_in_r²SCAN_eV": -0.64}], "in_r²SCAN": {"bader_charge_without_and_with_the_hole_e": [-1.38, -1.26], "species'_gain_of_bader_electrons_with_the_hole": 0.13, "correction_for_the_hole's_images_already_included_eV": 2.63}}, {"line": "N 1s", "atom": "N3", "which_is": "N in Ta(NMe2)5, bonded to 2 C and Ta, and to Al of the surface", "atoms_like_it_with_itself": 1, "bond_lengths_ang": {"C": [1.49, 1.49], "Ta": [2.22], "surface Al": [1.99]}, "height_over_the_clean_face's_outermost_heavy_atom_ang": 2.4, "binding_energy_eV": {"r²SCAN": 404.27, "HSE06": 404.38, "PBEsol": 404.41}, "shifts": [{"from": "free Ta(NMe2)5's N bonded to 2 C and Ta (the mean of 5 such atoms, at 402.88 eV in r²SCAN, which lie from 402.74 to 403.32)", "eV": {"HSE06": 1.44, "PBEsol": 1.36}, "initial-state_part_in_r²SCAN_eV": 2.04, "final-state_part_in_r²SCAN_eV": -0.65}], "in_r²SCAN": {"bader_charge_without_and_with_the_hole_e": [-1.38, -1.27], "species'_gain_of_bader_electrons_with_the_hole": 0.12, "correction_for_the_hole's_images_already_included_eV": 2.63}}, {"line": "C 1s", "atom": "C4", "which_is": "C in Ta(NMe2)5, bonded to 3 H and N", "atoms_like_it_with_itself": 2, "bond_lengths_ang": {"H": [1.09, 1.1, 1.1], "N": [1.49]}, "height_over_the_clean_face's_outermost_heavy_atom_ang": 2.7, "binding_energy_eV": {"r²SCAN": 290.37, "HSE06": 290.4, "PBEsol": 290.35}, "shifts": [{"from": "free Ta(NMe2)5's C bonded to 3 H and N", "eV": {"r²SCAN": -0.3, "HSE06": -0.29, "PBEsol": -0.3}, "initial-state_part_in_r²SCAN_eV": 0.52, "final-state_part_in_r²SCAN_eV": -0.82}], "in_r²SCAN": {"bader_charge_without_and_with_the_hole_e": [0.3, -0.81], "species'_gain_of_bader_electrons_with_the_hole": 0.1, "correction_for_the_hole's_images_already_included_eV": 2.64}}, {"line": "C 1s", "atom": "C5", "which_is": "C in Ta(NMe2)5, bonded to 3 H and N", "atoms_like_it_with_itself": 8, "bond_lengths_ang": {"H": [1.1, 1.1, 1.11], "N": [1.45]}, "height_over_the_clean_face's_outermost_heavy_atom_ang": 2.5, "binding_energy_eV": {"r²SCAN": 290.63, "HSE06": 290.68, "PBEsol": 290.61}, "shifts": [{"from": "free Ta(NMe2)5's C bonded to 3 H and N", "eV": {"r²SCAN": -0.04, "HSE06": -0.01, "PBEsol": -0.04}, "initial-state_part_in_r²SCAN_eV": 1.05, "final-state_part_in_r²SCAN_eV": -1.09}], "in_r²SCAN": {"bader_charge_without_and_with_the_hole_e": [0.31, -0.8], "species'_gain_of_bader_electrons_with_the_hole": 0.1, "range_of_the_like_atoms'_initial-state_shifts_from_this_one_eV": [-0.09, 0.33], "correction_for_the_hole's_images_already_included_eV": 2.63}}, {"line": "N 1s", "atom": "N6", "which_is": "N in Ta(NMe2)5, bonded to 2 C and Ta", "atoms_like_it_with_itself": 3, "bond_lengths_ang": {"C": [1.44, 1.45], "Ta": [1.95]}, "height_over_the_clean_face's_outermost_heavy_atom_ang": 3.7, "binding_energy_eV": {"r²SCAN": 403.7, "HSE06": 403.75, "PBEsol": 403.87}, "shifts": [{"from": "free Ta(NMe2)5's N bonded to 2 C and Ta (the mean of 5 such atoms, at 402.88 eV in r²SCAN, which lie from 402.74 to 403.32)", "eV": {"r²SCAN": 0.81, "HSE06": 0.81, "PBEsol": 0.82}, "initial-state_part_in_r²SCAN_eV": 1.64, "final-state_part_in_r²SCAN_eV": -0.83}], "in_r²SCAN": {"bader_charge_without_and_with_the_hole_e": [-1.26, -1.19], "species'_gain_of_bader_electrons_with_the_hole": 0.1, "range_of_the_like_atoms'_initial-state_shifts_from_this_one_eV": [-0.01, 0.22], "correction_for_the_hole's_images_already_included_eV": 2.72}}, {"line": "Al 2p3/2", "atom": "Al7", "which_is": "surface Al bonded to 3 O, and to N of the species", "atoms_like_it_with_itself": 1, "bond_lengths_ang": {"O": [1.73, 1.73, 1.75], "species N": [1.94]}, "height_over_the_clean_face's_outermost_heavy_atom_ang": 0.4, "binding_energy_eV": {"r²SCAN": 77.63, "HSE06": 77.56, "PBEsol": 77.54}, "shifts": [{"from": "the substrate's own line", "eV": {"r²SCAN": -1.06, "HSE06": -1.01, "PBEsol": -0.93}, "initial-state_part_in_r²SCAN_eV": -1.19, "final-state_part_in_r²SCAN_eV": 0.13}], "in_r²SCAN": {"bader_charge_without_and_with_the_hole_e": [2.46, 2.92], "correction_for_the_hole's_images_already_included_eV": 2.46}}, {"line": "Al 2p3/2", "atom": "Al8", "which_is": "surface Al bonded to 3 O, and to N of the species", "atoms_like_it_with_itself": 1, "bond_lengths_ang": {"O": [1.72, 1.73, 1.73], "species N": [1.99]}, "height_over_the_clean_face's_outermost_heavy_atom_ang": 0.4, "binding_energy_eV": {"r²SCAN": 78.02, "HSE06": 77.96, "PBEsol": 77.91}, "shifts": [{"from": "the substrate's own line", "eV": {"r²SCAN": -0.68, "HSE06": -0.61, "PBEsol": -0.56}, "initial-state_part_in_r²SCAN_eV": -0.8, "final-state_part_in_r²SCAN_eV": 0.12}], "in_r²SCAN": {"bader_charge_without_and_with_the_hole_e": [2.46, 2.92], "correction_for_the_hole's_images_already_included_eV": 2.46}}], "agreement_of_the_functionals": {"shifts_whose_sign_they_agree_on": 7, "shifts_whose_sign_they_disagree_on": 0, "other_shifts_within_0.1_eV_of_zero_in_one_or_more": 1, "their_mean_span": "0.06 eV, or 8% of the shifts' mean size"}, "clean_face's_top_atoms'_binding_energies_in_r²SCAN_eV": ["Al bonded to 3 O, 0.0 Å deep: 79.04", "Al bonded to 6 O, 1.0 Å deep: 78.19", "Al bonded to 6 O, 1.3 Å deep: 78.65"], "structure": {"about": "In Å, with z along the outward normal. The atoms with lines are numbered, and the rest of the species and the slab's nearest atoms follow.", "cell_ang": [[12.576, 0.0, 0.0], [-6.288, 10.891, 0.0], [0.0, 0.0, 24.0]], "atoms": ["Ta1 0.00 0.00 0.00", "N2 2.12 -0.79 -0.93", "N3 -1.91 0.71 -0.89", "C4 2.47 -2.18 -0.52", "C5 -0.75 -2.44 -0.76", "N6 -0.21 -1.88 0.46", "Al7 2.28 -0.84 -2.86", "Al8 -2.12 0.69 -2.87", "C 3.29 0.02 -0.51", "H 2.55 -2.25 0.56", "H 1.74 -2.89 -0.89", "H 3.43 -2.46 -0.96", "H 3.23 1.03 -0.89", "H 4.21 -0.42 -0.93", "H 3.39 0.02 0.58", "C 0.09 -2.85 1.48", "H -0.10 -3.21 -1.19", "H -0.81 -1.69 -1.57", "H -1.76 -2.85 -0.63", "H 0.57 -2.36 2.34", "H 0.78 -3.61 1.10", "H -0.81 -3.37 1.83", "C 1.95 2.06 1.50", "N 1.09 1.55 0.47", "C 1.05 2.34 -0.74", "H 1.98 1.38 2.35", "H 1.62 3.05 1.85", "H 2.97 2.19 1.11", "H 0.58 3.32 -0.59", "H 0.46 1.85 -1.54", "H 2.03 2.48 -1.20", "C -3.06 -0.09 -0.38", "C -2.18 2.12 -0.50", "H -3.17 0.05 0.70", "H -2.94 -1.14 -0.60", "H -3.98 0.24 -0.87", "H -2.17 2.23 0.59", "H -1.47 2.80 -0.96", "H -3.17 2.41 -0.87", "C -0.78 1.54 2.61", "N -0.80 0.30 1.84", "C -1.59 -0.65 2.61", "H -0.39 2.37 2.04", "H -1.80 1.79 2.93", "H -0.18 1.43 3.53", "H -1.06 -0.99 3.51", "H -2.51 -0.17 2.96", "H -1.87 -1.52 2.02", "O -2.42 2.30 -3.42", "O -0.57 0.11 -3.37", "O 2.05 0.77 -3.45", "O -3.41 -0.32 -3.40", "O 1.05 -1.90 -3.45", "O 3.84 -1.42 -3.40", "O -1.52 -2.31 -3.45", "O 0.15 2.74 -3.45", "O 2.98 3.20 -3.41", "O 0.32 -4.55 -3.43", "Al 0.53 1.19 -4.28", "O 2.96 -3.87 -3.38", "O 4.63 1.19 -3.38", "Al -1.25 -3.97 -3.81", "Al 1.43 3.82 -3.82", "Al -0.35 -1.34 -4.54", "Al -3.04 -1.84 -4.24", "Al 1.45 -3.42 -4.25", "Al -3.92 2.74 -4.26", "O -5.06 1.66 -3.37", "Al 4.99 -0.34 -4.24", "O -1.48 4.76 -3.39", "O 0.80 -0.22 -5.58", "O -1.94 -0.93 -5.58"]}, "run_times": ["the ground state of a slab in VASP, in PBEsol and then r²SCAN and then HSE06, with its answer to a field (186 atoms): 2,859 s on 16 vCPUs (AMD EPYC).", "a core hole of a slab in VASP, in PBEsol and then r²SCAN and then HSE06, 8 runs (186 atoms): 1,160 to 1,749 s each on 16 vCPUs (AMD EPYC, Intel Xeon)."]}